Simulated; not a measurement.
{"material": "amorphous Si₅₆Mg₃₂Y₁₂ oxide", "nominal_atomic_percent": {"Mg": 12.21, "O": 61.83, "Si": 21.37, "Y": 4.58}, "how_its_cells_were_made": "The learned potential PET-MAD-S 1.6 cooled 6 melts of about 98 atoms (starting temperature 3400 to 4100 K) at 76 to 90 K/ps, with its pressure corrected to DFT's, to 45% of their starting temperature, and then to 300 K in a few ps. VASP, in r²SCAN+rVV10 without spin, then relaxed each glass's atoms and volume at 0 K. Springs kept the hot anions from pairing. So fast a quench leaves more disorder than a real glass has, and the composition may really crystallise or unmix.", "cell": "Number 5 of 6. One cell's values scatter about the glass's.", "atoms_in_the_cell": {"Mg": 12, "O": 60, "Si": 21, "Y": 4}, "structure": {"method": "A learned potential's quench, last relaxed in r²SCAN+rVV10 by our DFT code.", "cubic_cell_side_angstrom": 10.596, "positions_angstrom": {"Mg": [[7.43, 9.66, 9.36], [7.84, 4.12, 6.57], [9.25, 1.6, 10.09], [0.14, 10.24, 5.25], [4.34, 8.04, 2.94], [4.49, 0.63, 3.16], [1.58, 2.19, 3.81], [0.64, 5.38, 1.5], [8.5, 3.36, 1.56], [9.41, 7.21, 0.12], [2.88, 4.94, 3.2], [6.54, 0.14, 5.94]], "O": [[0.22, 6.51, 6.56], [0.93, 5.66, 3.86], [2.46, 10.18, 10.32], [8.12, 2.18, 3.4], [4.37, 0.26, 6.6], [9.49, 1.6, 1.42], [9.47, 4.68, 2.57], [2.64, 5.55, 1.24], [1.95, 9.67, 5.89], [5.55, 3.01, 9.53], [1.45, 4.24, 7.07], [6.36, 9.76, 7.7], [10.33, 5.5, 10.25], [10.46, 1.05, 3.92], [8.48, 3.55, 10.2], [2.31, 7.68, 3.08], [3.99, 3.52, 1.97], [3.85, 3.54, 7.43], [1.14, 9.72, 1.93], [3.88, 9.71, 2.02], [7.11, 2.06, 5.91], [2.85, 7.5, 10.21], [7.84, 9.36, 5.16], [2.73, 3.63, 4.79], [4.83, 5.92, 3.86], [7.62, 6.72, 0.82], [3.74, 9.02, 8.31], [0.2, 2.91, 9.59], [5.57, 2.45, 3.58], [1.48, 3.48, 2.18], [9.86, 4.33, 5.39], [2.82, 2.85, 10.27], [1.14, 8.66, 8.65], [3.02, 0.91, 4.38], [9.15, 8.65, 9.31], [6.31, 8.99, 0.14], [0.13, 8.56, 4.16], [7.37, 0.98, 9.77], [4.99, 6.76, 0.91], [10.45, 0.36, 9.1], [6.26, 7.0, 9.12], [6.51, 8.11, 3.12], [0.02, 7.34, 1.66], [9.94, 9.51, 6.92], [4.78, 0.62, 9.26], [6.0, 10.52, 4.02], [5.6, 1.65, 1.1], [6.1, 4.71, 7.79], [9.57, 4.35, 7.87], [7.14, 4.31, 4.68], [1.98, 1.46, 6.76], [4.02, 8.07, 4.99], [4.09, 5.26, 9.5], [2.63, 1.29, 1.77], [8.87, 6.46, 4.24], [5.75, 6.87, 6.41], [8.39, 10.18, 2.77], [8.03, 6.23, 7.21], [6.65, 4.08, 1.79], [3.36, 5.79, 6.08]], "Si": [[4.61, 6.63, 5.31], [6.53, 6.3, 7.71], [5.89, 1.53, 10.06], [7.18, 9.48, 3.66], [6.98, 2.72, 4.44], [6.33, 7.42, 0.13], [9.79, 4.17, 9.53], [2.87, 4.19, 6.28], [2.54, 10.29, 1.38], [9.19, 1.01, 2.88], [0.03, 4.93, 6.74], [3.62, 6.19, 0.17], [2.86, 0.41, 5.9], [5.52, 3.0, 2.03], [2.55, 8.81, 9.39], [10.31, 9.46, 8.5], [4.81, 4.1, 8.63], [9.97, 5.28, 3.99], [0.84, 8.27, 2.67], [4.85, 10.16, 8.01], [2.64, 2.87, 1.23]], "Y": [[1.86, 7.59, 5.29], [8.97, 7.74, 5.99], [1.72, 1.66, 8.87], [7.1, 5.96, 2.96]]}}, "density": {"method": "The volume that VASP's r²SCAN+rVV10 gave after the learned potential's quench.", "known_error": "It was 4% from the measured density (root mean square) in 45 oxide glasses and dense films.", "g_per_cm3": 3.07}, "thermal_conductivity": {"method": "Calculated by the harmonic theory of Allen and Feldman, in r²SCAN+rVV10 without spin, by our plane-wave PAW DFT code. That relaxed the cell's atoms again at its volume, to 0.003 eV/Å, and found its force constants by perturbation theory, at 500 eV and Γ. They were interpolated to 4×4×4 wavevectors, with the long-ranged forces of the Born charges. A mode's diffusivity sums its couplings to the others by the heat flux, and we gave that sum's delta function a Gaussian's standard deviation of 1.4 meV, which is four spacings of the lower half of the modes. The modes have Bose–Einstein statistics, and the structure is frozen at every temperature. Anharmonicity, the long free paths of sound waves, any electrons' heat and a film's interfaces are left out.", "known_error": "It usually reads low, and it failed its check on films. For about 55 bulk oxide glasses at room temperature, it gave a median 0.8 of the measured value, and 0.65 to 1.1 for eight in ten. About a quarter of those were measured as diffusivities, which we multiplied by our own heat capacities. For 19 oxide and nitride films the median was 0.8 too, but that range was 0.5 to 1.6, and it predicted the changes between one laboratory's films no better than assuming none. In–Zn and In–Ga–Zn oxides read 0.45 to 0.75, and no oxide of Hf or Zr could be checked. Other temperatures are nearly unchecked, and the cold values can be much lower still, as Si₃N₄'s was at 100 K.", "at_300_k_w_per_m_k": 0.938, "along_x_y_and_z_at_300_k_w_per_m_k": [0.949, 0.908, 0.958], "by_temperature_w_per_m_k": {"100 K": 0.445, "150 K": 0.641, "200 K": 0.776, "250 K": 0.87, "300 K": 0.938, "400 K": 1.03, "500 K": 1.08, "600 K": 1.12}}, "dielectric_response": {"method": "Perturbation theory in r²SCAN+rVV10 by our DFT code, on a shifted 2×2×2 mesh, with the ions' part from the harmonic modes at Γ. One soft mode can dominate that part in a cell.", "known_error": "These weren't themselves checked against measurements. In 356 oxide cells both constants were a median 2% above those of a method in VASP, whose static constant erred by about 25% against measured oxides. That one was 1.6 to 1.8 times too high for five of nine films with much La or Zr, and only 0.4 to 0.6 of the four highest measured constants, those of Nb₂O₅, SrTa₂O₆, LaLuO₃ and a bismuth borate.", "electronic_dielectric_constant": 2.66, "static_dielectric_constant": 7.34, "mean_born_charges_e": {"Mg": 2.06, "O": -1.76, "Si": 3.18, "Y": 3.56}}, "run_times": ["r²SCAN+rVV10 relaxation, perturbation theory with a field and Allen–Feldman sums in our DFT code (97 atoms): 363 s on 16 vCPUs (AMD EPYC)."]}